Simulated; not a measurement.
{"formula": "C12H12O4", "space_group": "C2/m", "property": "spin–orbit splittings at the band edges", "method": {"name": "r²SCAN with spin–orbit coupling", "program": "dft", "known_error": "In our tests on 11 semiconductors with no atom heavier than tellurium, r²SCAN's split-off energies were typically 5% under the measured ones (in Carrier and Wei, arXiv:cond-mat/0403409), while its gaps are usually too narrow, and its spin splittings have had only one test against measurement (Sakano et al., arXiv:1205.3005)."}, "notes": ["The bands, and so the gap, were made self-consistent with spin–orbit coupling, with no atom moved.", "The crystal has an inversion, which with time reversal keeps every level twofold, so no band's spins are split.", "Coordinates of k are in the reciprocal axes of the conventional cell.", "The remaining notes are on the crystal's structure and ground state.", "In a crystal of molecules, the gap in r²SCAN+rVV10 was typically 35 to 45% narrower than by G₀W₀ in our tests."], "values": {"r²SCAN_gap_without_the_coupling_eV": 4.77, "r²SCAN_gap_with_the_coupling_eV": 4.77, "valence_top_at": "near k = (0, 0.13, 0)", "conduction_bottom_at": "near k = (0.02, 0.35, −0.5)", "valence_spin_splitting_meV": 0, "valence_spin_splitting_coefficient_α_eV_Å": 0, "conduction_spin_splitting_meV": 0, "conduction_spin_splitting_coefficient_α_eV_Å": 0}, "structure": {"cell": {"a": 13.571, "b": 6.129, "c": 5.785, "beta": 92.11}, "sites": [["C", "4i", 0.05, 0, 0.2099], ["C", "4i", 0.0985, 0, 0.9697], ["C", "4i", 0.2044, 0, 0.9219], ["C", "4i", 0.3172, 0, 0.6235], ["C", "8j", 0.0239, 0.18, 0.8792], ["H", "4i", 0.0904, 0, 0.3759], ["H", "4i", 0.3127, 0, 0.4358], ["H", "8j", 0.0466, 0.3233, 0.7841], ["H", "8j", 0.1453, 0.3546, 0.3097], ["O", "4i", 0.2167, 0, 0.6932], ["O", "4i", 0.2724, 0, 0.0646]], "relaxed_in": "r²SCAN+rVV10", "starting_structure": "a measured one from the Crystallography Open Database"}, "ground_state": {"method": "r²SCAN+rVV10", "program": "dft", "energy_above_hull_meV_per_atom": 392, "magnetic_order": "none"}, "notes_on_the_results": {"notes": ["Without the coupling, neither edge is a threefold level that lies clear of the other bands, so no split-off energy is given.", "The remaining notes are on the crystal's structure and ground state.", "Its volume ends 7% smaller than in the measured structure from which it began. The calculation leaves out thermal and zero-point expansion."]}, "run_times": {"this_property": ["r²SCAN single point (28 atoms, 48 k-points): 9 s on 4 vCPUs (AMD EPYC).", "r²SCAN single point (28 atoms, 160 k-points): 8 s on 16 vCPUs (AMD EPYC).", "r²SCAN single point with band energies, 3 runs (28 atoms, 48 k-points): from 3 s (bands at 15 k-points) to 8 s (bands at 94 k-points) on 16 vCPUs (AMD EPYC), summing to 17 s.", "r²SCAN+SOC single point with band energies (28 atoms, 48 k-points, with a search for the band edges over many further k-points): 16 s on 16 vCPUs (AMD EPYC).", "Together these used 12 vCPU-minutes."]}}